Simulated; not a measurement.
{"material": "amorphous SiO₂/largely crystalline HfO₂ with an oxide layer of 50% Ra and 50% Zr", "family": "dipole layers between amorphous silica and largely crystalline hafnia", "design": {"dopant": "Zr", "codopant": "Ra", "share": 50}, "added_cations_1e14_per_cm2": {"Ra": 3.63, "Zr": 3.63}, "method": "Learned potentials made this structure. NEP89 quenched the two films, and PET-MAD relaxed them, and then, with every mass set to 25 u, melted the middle of the stack at 5000 K, held it at 3200 K for 4.5 ps, cooled it to 1400 K in 9 ps and then to 100 K, and relaxed it. r²SCAN at 500 eV (PAW, Γ point, dipole correction) then relaxed it for up to 12 steps, towards 0.12 eV/Å. Atoms tagged 0 stayed where the potentials put them, and those tagged 2 moved as one body. The undoped stacks' and crystalline oxides' values were calculated beforehand in the DFT code, with the same PAW files. A threshold shift is the vacuum step of a blank, which is the same stack with a layer of HfO₂, less this stack's.", "check_against_measurements": "This method missed its check: for six elements, differences between mean shifts were 0.32 V off, where 0.25 was allowed and predicting no change gives 0.44. That supports a large change's direction, and not its size. The other quantities are unchecked. No measured shift was compared for Ra. No measured shift was compared for Zr.", "limits": "There is no silicon channel, gate metal or fixed charge, and the layer was put at the interface by hand. The potentials have no explicit long-range electrostatics. PET-MAD's energies favour large dipoles more than r²SCAN's do, so it probably exaggerates differences between layers. The slab's free faces can set its gap. The melt's height is fixed by an assumed volume for each oxide, which the added thickness mostly repeats.", "note": "This is one small glass. Its step scatters from glass to glass by 0.6 to 1.2 V, depending on the layer, so only the mean of many is a prediction. A state's shares are as the DFT code divides it among the atoms, and another division would give other shares.", "zero_of_the_shifts": "The blank only adds HfO₂ to HfO₂, which should shift nothing, yet its vacuum step lies 0.26 ± 0.05 V from that of the stack with no layer, for an unknown cause. So the zero of these shifts is unsure by about that much, and those from the blank were mostly more negative than the measured ones.", "threshold_shift_of_all_cells_V": {"mean": -0.737, "standard_error": 0.071, "cells": 128, "mean_from_the_stack_with_no_layer": -0.472}, "r2SCAN": {"vacuum_step_hafnia_less_silica_eV": -0.081, "slab_gap_eV": 3.781, "highest_filled_state_shares": {"O": 0.94, "Si": 0.0, "Hf": 0.05, "Ra": 0.0, "Zr": 0.0}, "lowest_empty_state_shares": {"O": 0.6, "Si": 0.39, "Hf": 0.0, "Ra": 0.0, "Zr": 0.0}, "threshold_shift_V": -1.185, "largest_force_left_eV_per_angstrom": 0.337, "dopants": {"Ra": {"effective_coordination_number": 6.36, "oxygen_bond_angstrom": 2.866, "share_of_its_oxygens_on_Si": 0.35, "share_of_its_oxygens_on_Hf": 0.57}, "Zr": {"effective_coordination_number": 5.32, "oxygen_bond_angstrom": 2.083, "share_of_its_oxygens_on_Si": 0.2, "share_of_its_oxygens_on_Hf": 0.75}}, "Si_O_Si_bridges": 45, "oxygens_on_one_Si": 6, "O_O_bonds": 0}, "structure_from_the_learned_potentials": {"cell_angstrom": [10.5, 10.5, 30.0], "elements": "O O Si O O O O O O Si Si O Si Si Si O O O Si O O O Si O O O Si Si O O Si O O O Si O Si O O Si O O O O O Si O Si O Si Si O O Si Si Si O O O O O Si O O O O Si Si O O O O Hf O O Hf Hf O O Hf O O O Hf O O O O O O O O O Hf O O O Hf Hf O O Hf O Hf O O Hf O Hf O Hf O O O Hf O Hf Hf O O O O O Hf Hf O Hf Hf Hf Hf O O O O O O Hf O O O O Hf O O O Ra O Ra Ra Zr Zr O Zr O Zr O O O O O O O Ra O", "tags": "01111011100000101111101111100001011011100010001001100011011011101101010121122121111122211211222211222111122221212111122222112112111111221122222211111111111111111111", "positions_angstrom": [[4.499, 5.243, 8.237], [1.972, 2.928, 9.951], [5.514, 1.681, 14.032], [4.527, 5.691, 13.265], [2.349, 9.802, 12.42], [5.368, 9.921, 8.067], [2.733, 7.646, 16.102], [0.548, 0.884, 11.256], [8.897, 5.232, 11.4], [0.792, 3.009, 8.888], [7.914, 2.068, 6.613], [8.447, 5.785, 8.746], [2.76, 0.124, 5.873], [0.438, 2.083, 6.103], [9.015, 6.302, 10.151], [2.792, 8.955, 5.459], [4.467, 3.644, 10.266], [0.09, 6.563, 9.794], [10.0, 4.582, 12.422], [9.971, 4.816, 14.005], [8.286, 7.647, 10.675], [0.823, 3.657, 5.718], [3.049, 8.782, 11.316], [6.058, 0.984, 10.073], [6.947, 9.63, 11.807], [8.44, 1.135, 11.19], [3.198, 2.972, 10.986], [3.788, 9.513, 8.26], [1.086, 4.467, 8.169], [6.609, 2.054, 5.608], [2.963, 7.455, 6.29], [5.236, 6.122, 10.706], [4.731, 3.863, 5.983], [6.252, 1.594, 12.573], [4.269, 5.194, 9.797], [4.02, 1.155, 5.454], [1.402, 6.265, 10.667], [0.877, 5.338, 11.903], [4.254, 8.09, 12.123], [8.201, 5.135, 7.29], [9.337, 1.757, 5.86], [6.716, 5.608, 6.721], [9.942, 2.967, 12.318], [8.079, 3.522, 7.317], [2.84, 0.066, 7.492], [6.01, 0.874, 8.483], [4.685, 3.135, 14.136], [5.057, 2.26, 6.141], [9.622, 5.495, 6.519], [9.813, 1.934, 11.088], [6.899, 0.692, 11.411], [3.342, 8.028, 7.767], [1.396, 0.926, 5.413], [5.08, 5.308, 6.708], [1.88, 0.859, 12.178], [3.676, 4.338, 13.663], [7.493, 1.018, 7.804], [3.233, 1.44, 11.485], [2.729, 5.656, 10.026], [1.676, 6.366, 6.307], [1.836, 7.704, 11.262], [5.169, 6.742, 12.214], [9.921, 2.806, 9.73], [4.261, 6.503, 5.91], [3.438, 9.439, 9.895], [2.503, 4.715, 14.708], [0.707, 5.04, 6.657], [7.772, 8.238, 12.123], [0.707, 1.94, 7.685], [4.426, 0.497, 14.207], [5.08, 1.998, 7.754], [2.93, 3.832, 12.315], [9.124, 4.755, 23.048], [5.574, 10.08, 21.018], [6.592, 1.616, 15.203], [3.873, 2.168, 24.154], [7.373, 2.169, 24.156], [1.982, 2.342, 20.72], [5.622, 6.118, 24.529], [9.628, 6.141, 17.778], [2.049, 5.051, 20.988], [5.24, 7.412, 20.097], [9.376, 7.54, 20.387], [9.297, 9.037, 18.877], [0.369, 8.892, 22.772], [9.126, 3.313, 24.578], [3.872, 8.891, 22.769], [0.214, 5.234, 19.224], [9.982, 2.039, 16.113], [3.877, 6.169, 22.57], [0.547, 7.7, 18.505], [0.526, 5.932, 16.296], [7.367, 8.89, 22.771], [9.117, 10.004, 23.055], [7.371, 6.171, 22.57], [9.118, 0.869, 24.528], [7.266, 3.238, 18.245], [0.778, 6.722, 20.486], [5.62, 10.008, 23.058], [7.377, 3.641, 22.762], [2.122, 3.311, 24.572], [0.546, 0.922, 20.389], [7.62, 5.967, 18.81], [4.029, 1.96, 20.69], [8.733, 4.952, 20.998], [0.373, 6.172, 22.569], [5.625, 4.757, 23.047], [5.621, 0.872, 24.535], [0.37, 7.414, 24.158], [9.256, 10.245, 20.859], [3.871, 7.415, 24.158], [0.483, 10.233, 18.682], [9.117, 8.559, 24.583], [5.805, 5.01, 20.916], [7.356, 3.77, 20.17], [3.864, 3.688, 19.589], [7.363, 6.926, 20.518], [0.371, 2.168, 24.152], [2.12, 6.116, 24.525], [3.875, 3.64, 22.76], [2.121, 0.869, 24.525], [0.369, 0.92, 22.569], [8.782, 7.956, 17.218], [7.356, 0.47, 20.327], [7.367, 7.415, 24.159], [6.065, 2.172, 20.546], [9.016, 2.286, 17.968], [2.12, 10.003, 23.053], [3.859, 9.209, 20.204], [3.928, 5.853, 20.358], [2.841, 5.802, 18.63], [8.653, 2.162, 20.171], [2.594, 7.559, 20.634], [3.598, 8.747, 18.32], [3.879, 0.92, 22.571], [2.121, 8.558, 24.581], [2.817, 5.705, 16.628], [2.812, 0.378, 16.72], [7.368, 0.921, 22.572], [0.373, 3.641, 22.758], [5.618, 8.562, 24.587], [2.125, 4.755, 23.047], [9.121, 6.118, 24.527], [5.624, 3.315, 24.573], [2.092, 10.14, 20.954], [8.773, 0.102, 14.908], [7.375, 8.86, 19.628], [4.943, 2.608, 17.173], [5.901, 7.497, 17.142], [2.556, 0.116, 14.882], [0.302, 3.87, 15.75], [8.215, 0.386, 18.258], [1.745, 3.822, 19.219], [4.703, 5.305, 16.56], [1.861, 9.08, 17.432], [3.955, 0.658, 19.32], [0.309, 2.382, 18.882], [1.581, 1.421, 13.663], [6.628, 7.204, 12.712], [9.32, 4.26, 17.054], [0.964, 9.489, 15.469], [1.902, 3.761, 17.099], [0.697, 7.326, 14.058], [8.927, 8.465, 13.188]]}, "structure_after_r2SCAN": {"cell_angstrom": [10.5, 10.5, 30.0], "elements": "O O Si O O O O O O Si Si O Si Si Si O O O Si O O O Si O O O Si Si O O Si O O O Si O Si O O Si O O O O O Si O Si O Si Si O O Si Si Si O O O O O Si O O O O Si Si O O O O Hf O O Hf Hf O O Hf O O O Hf O O O O O O O O O Hf O O O Hf Hf O O Hf O Hf O O Hf O Hf O Hf O O O Hf O Hf Hf O O O O O Hf Hf O Hf Hf Hf Hf O O O O O O Hf O O O O Hf O O O Ra O Ra Ra Zr Zr O Zr O Zr O O O O O O O Ra O", "tags": "01111011100000101111101111100001011011100010001001100011011011101101010121122121111122211211222211222111122221212111122222112112111111221122222211111111111111111111", "positions_angstrom": [[4.499, 5.243, 8.237], [1.996, 2.934, 9.932], [5.586, 1.836, 14.055], [4.654, 5.666, 13.081], [2.428, 9.771, 12.392], [5.368, 9.921, 8.067], [3.121, 8.478, 15.888], [0.575, 0.963, 11.367], [8.939, 5.338, 11.411], [0.792, 3.009, 8.888], [7.914, 2.068, 6.613], [8.447, 5.785, 8.746], [2.76, 0.124, 5.873], [0.438, 2.083, 6.103], [9.04, 6.368, 10.13], [2.792, 8.955, 5.459], [4.454, 3.674, 10.334], [0.114, 6.556, 9.72], [10.057, 4.754, 12.464], [10.059, 5.11, 14.023], [8.387, 7.761, 10.633], [0.823, 3.657, 5.718], [3.082, 8.794, 11.259], [6.099, 1.104, 10.05], [6.901, 9.732, 11.664], [8.472, 1.256, 11.28], [3.169, 3.001, 11.04], [3.788, 9.513, 8.26], [1.086, 4.467, 8.169], [6.609, 2.054, 5.608], [2.963, 7.455, 6.29], [5.352, 6.146, 10.577], [4.731, 3.863, 5.983], [6.281, 1.75, 12.561], [4.296, 5.202, 9.803], [4.02, 1.155, 5.454], [1.422, 6.326, 10.622], [0.921, 5.483, 11.907], [4.292, 8.05, 11.988], [8.201, 5.135, 7.29], [9.337, 1.757, 5.86], [6.716, 5.608, 6.721], [10.011, 3.129, 12.362], [8.079, 3.522, 7.317], [2.84, 0.066, 7.492], [6.01, 0.874, 8.483], [4.654, 3.243, 14.17], [5.057, 2.26, 6.141], [9.622, 5.495, 6.519], [9.859, 2.032, 11.177], [6.912, 0.819, 11.419], [3.342, 8.028, 7.767], [1.396, 0.926, 5.413], [5.08, 5.308, 6.708], [1.931, 0.836, 12.276], [3.693, 4.466, 13.64], [7.493, 1.018, 7.804], [3.235, 1.473, 11.534], [2.77, 5.701, 10.037], [1.676, 6.366, 6.307], [1.821, 7.799, 11.128], [5.279, 6.762, 12.092], [9.946, 2.823, 9.76], [4.261, 6.503, 5.91], [3.462, 9.508, 9.866], [2.624, 5.101, 14.684], [0.707, 5.04, 6.657], [7.792, 8.408, 12.045], [0.707, 1.94, 7.685], [4.598, 0.56, 14.153], [5.08, 1.998, 7.754], [2.859, 3.856, 12.37], [9.332, 5.604, 23.105], [5.743, 10.957, 21.066], [6.68, 1.864, 15.206], [4.081, 3.018, 24.211], [7.581, 3.019, 24.213], [2.209, 3.134, 20.77], [5.83, 6.967, 24.586], [9.823, 6.872, 17.79], [2.263, 5.856, 21.014], [5.411, 8.234, 20.174], [9.548, 8.356, 20.518], [9.421, 9.789, 18.955], [0.577, 9.741, 22.829], [9.334, 4.162, 24.635], [4.08, 9.74, 22.826], [0.445, 6.004, 19.248], [10.171, 2.728, 16.186], [4.085, 7.019, 22.627], [0.65, 8.414, 18.58], [0.738, 6.626, 16.273], [7.575, 9.739, 22.828], [9.325, 10.853, 23.112], [7.579, 7.02, 22.627], [9.326, 1.719, 24.585], [7.437, 3.945, 18.241], [0.931, 7.487, 20.546], [5.828, 10.857, 23.115], [7.585, 4.49, 22.819], [2.33, 4.16, 24.629], [0.754, 1.733, 20.456], [7.833, 6.663, 18.911], [4.256, 2.723, 20.702], [8.941, 5.771, 21.061], [0.581, 7.021, 22.626], [5.833, 5.607, 23.104], [5.829, 1.722, 24.592], [0.578, 8.264, 24.215], [9.449, 11.083, 20.941], [4.079, 8.265, 24.215], [0.669, 10.969, 18.798], [9.325, 9.408, 24.64], [6.017, 5.848, 20.959], [7.555, 4.613, 20.135], [4.07, 4.477, 19.624], [7.555, 7.698, 20.591], [0.579, 3.017, 24.209], [2.328, 6.965, 24.582], [4.083, 4.489, 22.817], [2.329, 1.718, 24.582], [0.577, 1.77, 22.626], [8.897, 8.672, 17.323], [7.559, 1.308, 20.396], [7.575, 8.264, 24.216], [6.282, 3.012, 20.574], [9.199, 3.029, 18.014], [2.328, 10.852, 23.11], [4.054, 9.982, 20.236], [4.119, 6.653, 20.359], [3.155, 6.654, 18.553], [8.862, 3.008, 20.2], [2.742, 8.348, 20.656], [3.72, 9.485, 18.388], [4.087, 1.77, 22.628], [2.329, 9.408, 24.638], [3.066, 6.447, 16.56], [3.01, 0.838, 16.577], [7.576, 1.77, 22.629], [0.581, 4.49, 22.815], [5.826, 9.411, 24.644], [2.333, 5.604, 23.104], [9.329, 6.967, 24.584], [5.832, 4.164, 24.63], [2.325, 10.973, 21.014], [9.195, 0.677, 14.885], [7.54, 9.639, 19.719], [5.068, 3.241, 17.111], [6.043, 8.333, 17.276], [2.885, -0.088, 14.955], [0.554, 4.498, 15.833], [8.421, 1.14, 18.37], [1.973, 4.587, 19.255], [4.892, 6.034, 16.406], [1.908, 9.816, 17.591], [4.156, 1.453, 19.296], [0.537, 3.133, 18.924], [1.645, 1.211, 13.788], [6.709, 7.286, 12.58], [9.567, 4.967, 17.136], [0.925, 9.857, 15.809], [2.182, 4.524, 17.169], [0.649, 7.771, 13.929], [8.882, 8.772, 13.132]]}, "run_times": ["melt and quench of 2 cells with the learned potential PET-MAD, 64 runs (164 atoms): 1,951 to 5,797 s each on 4 vCPUs (AMD EPYC, Intel Xeon).", "r²SCAN relaxation, 128 runs (164 atoms): 260 to 1,866 s each on 16 vCPUs (AMD EPYC, Intel Xeon).", "HSE06 single point, 4 runs (164 atoms): 632 to 1,075 s each on 16 vCPUs (AMD EPYC, Intel Xeon)."]}